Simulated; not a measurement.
{"formula": "Sr2MoO5", "space_group": "C2/m", "property": "electric field gradients and quadrupole couplings", "method": {"name": "r²SCAN", "program": "dft", "known_error": "In our tests on 74 crystals, 83 quadrupole couplings of various elements lay typically 10% from the measured ones, and within 25% four times in five, though small ones can be far off."}, "notes": ["The gradients are for atoms at rest. Vzz is the tensor's principal value of largest size. A coupling is the size of eQVzz/h, for the isotope's tabulated quadrupole moment Q (Stone, IAEA, INDC(NDS)-0833, 2021). A site's number counts its element's sites in the structure's order.", "The remaining notes are on the crystal's structure and ground state.", "The gap in r²SCAN is typically 20 to 30% too narrow, by our tests."], "structure": {"cell": {"a": 12.804, "b": 6.068, "c": 7.464, "beta": 108.53}, "sites": [["Sr", "4i", 0.015, 0, 0.7727], ["Sr", "4i", 0.3548, 0, 0.9029], ["Mo", "4i", 0.3154, 0, 0.3677], ["O", "4g", 0, 0.2458, 0], ["O", "4i", 0.1859, 0, 0.4019], ["O", "4i", 0.4146, 0, 0.5932], ["O", "8j", 0.1757, 0.2664, 0.7727]], "relaxed_in": "r²SCAN", "starting_structure": "a calculated one from the Open Quantum Materials Database"}, "values": {"sites": {"Sr1": {"Vzz_1e21_V_per_m2": 5.91, "asymmetry": 0.06, "isotope": "87Sr", "quadrupole_coupling_size_MHz": 43.6, "highest_NQR_line_MHz": 7.27}, "Sr2": {"Vzz_1e21_V_per_m2": 10.3, "asymmetry": 0.58, "isotope": "87Sr", "quadrupole_coupling_size_MHz": 76.3, "highest_NQR_line_MHz": 12.4}, "Mo": {"Vzz_1e21_V_per_m2": -6.17, "asymmetry": 0.0, "isotope": "95Mo", "quadrupole_coupling_size_MHz": 3.28, "highest_NQR_line_MHz": 0.985}, "O1": {"Vzz_1e21_V_per_m2": 1.67, "asymmetry": 0.77, "Vzz_axis": "at 90° to its shortest bond (to Sr)", "isotope": "17O", "quadrupole_coupling_size_MHz": 1.03, "highest_NQR_line_MHz": 0.284}, "O2": {"Vzz_1e21_V_per_m2": -1.66, "asymmetry": 0.77, "Vzz_axis": "at 87° to its shortest bond (to Mo)", "isotope": "17O", "quadrupole_coupling_size_MHz": 1.03, "highest_NQR_line_MHz": 0.283}, "O3": {"Vzz_1e21_V_per_m2": -1.45, "asymmetry": 0.71, "Vzz_axis": "at 86° to its shortest bond (to Mo)", "isotope": "17O", "quadrupole_coupling_size_MHz": 0.896, "highest_NQR_line_MHz": 0.248}, "O4": {"Vzz_1e21_V_per_m2": 2.08, "asymmetry": 0.16, "Vzz_axis": "towards a neighbouring Mo", "isotope": "17O", "quadrupole_coupling_size_MHz": 1.29, "highest_NQR_line_MHz": 0.384}}}, "ground_state": {"method": "r²SCAN", "program": "dft", "energy_above_hull_meV_per_atom": 93, "magnetic_order": "none"}, "notes_on_the_results": {"notes": ["By Löwdin's projections, O1's p orbital along the axis of Vzz holds 1.65 electrons, and the two across it 1.67 each on average; O2's p orbital along the axis of Vzz holds 1.64 electrons, and the two across it 1.58 each on average; O4's p orbital along the axis of Vzz holds 1.55 electrons, and the two across it 1.65 each on average. These counts move charge from anions to cations, so they compare only between sites with like neighbours, and to about 0.03 electron. In our tests an imbalance of under 0.2 electron followed the gradient poorly."]}, "run_times": {"this_property": ["r²SCAN single point with electric field gradients (16 atoms, 135 k-points): 7 s on 16 vCPUs (AMD EPYC).", "r²SCAN single point (16 atoms, 135 k-points): 10 s on 16 vCPUs (AMD EPYC).", "Together these used 4.5 vCPU-minutes."]}}